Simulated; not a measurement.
{"series": "on hydroxylated MgO(111), with 13.1 bridging OH per nm²: HY replaces a surface OH with Y, releasing H₂O", "what_changes": "the molecule HY", "about": "These values are gathered from the members' own records, and the series may have further members that aren't given here. A pair of members is compared in the methods that have both. The methods disagree on it if two put it in opposite orders, each by more than any stated margin, and it's otherwise too close to tell if one is within that margin. Signs are counted likewise. A percentage is null where the mean size is within the margin. Agreement between methods doesn't show that they're right.", "quantities": [{"quantity": "the barrier from the lowest earlier minimum on the surface to the saddle, in eV", "methods_and_checks": ["Plane-wave PAW DFT on slabs in the DFT code, with no zero-point terms. A learned potential proposed the structures, r²SCAN+rVV10 converged them, and any other method is a single point on those. This sort of step hasn't been checked against measurements. Where 17 of our saddles' energies from the gas were set against experiments, mostly for small molecules on silicon and metals, r²SCAN+rVV10 was off by 0.38 eV on average (70% of their mean size), and too low in 16. On the same structures the error was 0.30 eV (55%) in rev-vdW-DF2, 0.28 eV (51%) in RPBE. RPBE has no dispersion term, so can put a state that dispersion binds, as it does a large adsorbed molecule, far too high. The methods' agreement is therefore also counted without it."], "members": [{"member": "CF₃COOH", "note": "Only a later part of the step has a saddle."}, {"member": "EtSH", "note": "No saddle was found, and the barrier is unknown."}, {"member": "MeSO₃H", "note": "Its own record lists a doubt. Its path starts with one bond already parted, for which no saddle was located. Its saddle is very loose, or another motion's.", "r²SCAN+rVV10": 0.99, "HSE06-D3(BJ)": 0.88, "rev-vdW-DF2": 0.79, "RPBE": 0.44, "ωB97M-V": 0.98}, {"member": "aniline", "note": "Its own record lists a doubt.", "r²SCAN+rVV10": 2.64, "HSE06-D3(BJ)": 2.73, "rev-vdW-DF2": 2.43, "RPBE": 2.29, "ωB97M-V": 2.78}], "agreement": {"margin": 0.03, "all methods but RPBE": {"on_each_member's_sign": {"agree": 2, "disagree": 0}, "on_each_pair's_order": {"agree": 1, "disagree": 0}}, "all methods": {"on_each_member's_sign": {"agree": 2, "disagree": 0}, "on_each_pair's_order": {"agree": 1, "disagree": 0}}, "HSE06-D3(BJ) against r²SCAN+rVV10": {"on_each_member's_sign": {"agree": 2, "disagree": 0}, "on_each_pair's_order": {"agree": 1, "disagree": 0}, "mean_difference": -0.01, "mean_absolute_difference_as_percent_of_the_mean_size": 5.5, "mean_absolute_difference_in_changes_between_members_as_percent_of_their_mean_size": 12.1}, "rev-vdW-DF2 against r²SCAN+rVV10": {"on_each_member's_sign": {"agree": 2, "disagree": 0}, "on_each_pair's_order": {"agree": 1, "disagree": 0}, "mean_difference": -0.205, "mean_absolute_difference_as_percent_of_the_mean_size": 11.3, "mean_absolute_difference_in_changes_between_members_as_percent_of_their_mean_size": 0.6}, "ωB97M-V against r²SCAN+rVV10": {"on_each_member's_sign": {"agree": 2, "disagree": 0}, "on_each_pair's_order": {"agree": 1, "disagree": 0}, "mean_difference": 0.065, "mean_absolute_difference_as_percent_of_the_mean_size": 4.1, "mean_absolute_difference_in_changes_between_members_as_percent_of_their_mean_size": 9.1}, "RPBE against r²SCAN+rVV10": {"on_each_member's_sign": {"agree": 2, "disagree": 0}, "on_each_pair's_order": {"agree": 1, "disagree": 0}, "mean_difference": -0.45, "mean_absolute_difference_as_percent_of_the_mean_size": 24.8, "mean_absolute_difference_in_changes_between_members_as_percent_of_their_mean_size": 12.1}}}, {"quantity": "the largest rise on the whole way from the reactants to the products, any desorption included, in eV", "methods_and_checks": ["Plane-wave PAW DFT on slabs in the DFT code, with no zero-point terms. A learned potential proposed the structures, r²SCAN+rVV10 converged them, and any other method is a single point on those. This sort of step hasn't been checked against measurements. Where 17 of our saddles' energies from the gas were set against experiments, mostly for small molecules on silicon and metals, r²SCAN+rVV10 was off by 0.38 eV on average (70% of their mean size), and too low in 16. On the same structures the error was 0.30 eV (55%) in rev-vdW-DF2, 0.28 eV (51%) in RPBE. RPBE has no dispersion term, so can put a state that dispersion binds, as it does a large adsorbed molecule, far too high. The methods' agreement is therefore also counted without it."], "members": [{"member": "CF₃COOH", "note": "Only a later part of the step has a saddle."}, {"member": "EtSH", "note": "No saddle was found, and the barrier is unknown."}, {"member": "MeSO₃H", "note": "Its own record lists a doubt. Its path starts with one bond already parted, for which no saddle was located. Its saddle is very loose, or another motion's.", "r²SCAN+rVV10": 0.99, "HSE06-D3(BJ)": 0.88, "rev-vdW-DF2": 0.79, "RPBE": 0.44, "ωB97M-V": 0.98}, {"member": "aniline", "note": "Its own record lists a doubt.", "r²SCAN+rVV10": 2.64, "HSE06-D3(BJ)": 2.73, "rev-vdW-DF2": 2.43, "RPBE": 2.56, "ωB97M-V": 2.78}], "agreement": {"margin": 0.03, "all methods but RPBE": {"on_each_member's_sign": {"agree": 2, "disagree": 0}, "on_each_pair's_order": {"agree": 1, "disagree": 0}}, "all methods": {"on_each_member's_sign": {"agree": 2, "disagree": 0}, "on_each_pair's_order": {"agree": 1, "disagree": 0}}, "HSE06-D3(BJ) against r²SCAN+rVV10": {"on_each_member's_sign": {"agree": 2, "disagree": 0}, "on_each_pair's_order": {"agree": 1, "disagree": 0}, "mean_difference": -0.01, "mean_absolute_difference_as_percent_of_the_mean_size": 5.5, "mean_absolute_difference_in_changes_between_members_as_percent_of_their_mean_size": 12.1}, "rev-vdW-DF2 against r²SCAN+rVV10": {"on_each_member's_sign": {"agree": 2, "disagree": 0}, "on_each_pair's_order": {"agree": 1, "disagree": 0}, "mean_difference": -0.205, "mean_absolute_difference_as_percent_of_the_mean_size": 11.3, "mean_absolute_difference_in_changes_between_members_as_percent_of_their_mean_size": 0.6}, "ωB97M-V against r²SCAN+rVV10": {"on_each_member's_sign": {"agree": 2, "disagree": 0}, "on_each_pair's_order": {"agree": 1, "disagree": 0}, "mean_difference": 0.065, "mean_absolute_difference_as_percent_of_the_mean_size": 4.1, "mean_absolute_difference_in_changes_between_members_as_percent_of_their_mean_size": 9.1}, "RPBE against r²SCAN+rVV10": {"on_each_member's_sign": {"agree": 2, "disagree": 0}, "on_each_pair's_order": {"agree": 1, "disagree": 0}, "mean_difference": -0.315, "mean_absolute_difference_as_percent_of_the_mean_size": 17.4, "mean_absolute_difference_in_changes_between_members_as_percent_of_their_mean_size": 28.5}}}, {"quantity": "the saddle's energy from the gas, in eV", "methods_and_checks": ["Plane-wave PAW DFT on slabs in the DFT code, with no zero-point terms. A learned potential proposed the structures, r²SCAN+rVV10 converged them, and any other method is a single point on those. This sort of step hasn't been checked against measurements. Where 17 of our saddles' energies from the gas were set against experiments, mostly for small molecules on silicon and metals, r²SCAN+rVV10 was off by 0.38 eV on average (70% of their mean size), and too low in 16. On the same structures the error was 0.30 eV (55%) in rev-vdW-DF2, 0.28 eV (51%) in RPBE. RPBE has no dispersion term, so can put a state that dispersion binds, as it does a large adsorbed molecule, far too high. The methods' agreement is therefore also counted without it."], "members": [{"member": "CF₃COOH", "note": "Only a later part of the step has a saddle."}, {"member": "EtSH", "note": "No saddle was found, and the barrier is unknown."}, {"member": "MeSO₃H", "note": "Its own record lists a doubt. Its path starts with one bond already parted, for which no saddle was located. Its saddle is very loose, or another motion's.", "r²SCAN+rVV10": -0.66, "HSE06-D3(BJ)": -0.92, "rev-vdW-DF2": -0.74, "RPBE": -0.43, "ωB97M-V": -0.64}, {"member": "aniline", "note": "Its own record lists a doubt.", "r²SCAN+rVV10": 2.05, "HSE06-D3(BJ)": 2.01, "rev-vdW-DF2": 1.93, "RPBE": 2.56, "ωB97M-V": 2.19}], "agreement": {"margin": 0.03, "all methods but RPBE": {"on_each_member's_sign": {"agree": 2, "disagree": 0}, "on_each_pair's_order": {"agree": 1, "disagree": 0}}, "all methods": {"on_each_member's_sign": {"agree": 2, "disagree": 0}, "on_each_pair's_order": {"agree": 1, "disagree": 0}}, "HSE06-D3(BJ) against r²SCAN+rVV10": {"on_each_member's_sign": {"agree": 2, "disagree": 0}, "on_each_pair's_order": {"agree": 1, "disagree": 0}, "mean_difference": -0.15, "mean_absolute_difference_as_percent_of_the_mean_size": 11.1, "mean_absolute_difference_in_changes_between_members_as_percent_of_their_mean_size": 8.1}, "rev-vdW-DF2 against r²SCAN+rVV10": {"on_each_member's_sign": {"agree": 2, "disagree": 0}, "on_each_pair's_order": {"agree": 1, "disagree": 0}, "mean_difference": -0.1, "mean_absolute_difference_as_percent_of_the_mean_size": 7.4, "mean_absolute_difference_in_changes_between_members_as_percent_of_their_mean_size": 1.5}, "ωB97M-V against r²SCAN+rVV10": {"on_each_member's_sign": {"agree": 2, "disagree": 0}, "on_each_pair's_order": {"agree": 1, "disagree": 0}, "mean_difference": 0.08, "mean_absolute_difference_as_percent_of_the_mean_size": 5.9, "mean_absolute_difference_in_changes_between_members_as_percent_of_their_mean_size": 4.4}, "RPBE against r²SCAN+rVV10": {"on_each_member's_sign": {"agree": 2, "disagree": 0}, "on_each_pair's_order": {"agree": 1, "disagree": 0}, "mean_difference": 0.37, "mean_absolute_difference_as_percent_of_the_mean_size": 27.3, "mean_absolute_difference_in_changes_between_members_as_percent_of_their_mean_size": 10.3}}}, {"quantity": "the adsorption energy, in eV", "methods_and_checks": ["Plane-wave PAW DFT on slabs in the DFT code, with no zero-point terms. A learned potential proposed the structures, r²SCAN+rVV10 converged them, and any other method is a single point on those. This sort of step hasn't been checked against measurements. Where 17 of our saddles' energies from the gas were set against experiments, mostly for small molecules on silicon and metals, r²SCAN+rVV10 was off by 0.38 eV on average (70% of their mean size), and too low in 16. On the same structures the error was 0.30 eV (55%) in rev-vdW-DF2, 0.28 eV (51%) in RPBE. RPBE has no dispersion term, so can put a state that dispersion binds, as it does a large adsorbed molecule, far too high. The methods' agreement is therefore also counted without it."], "members": [{"member": "CF₃COOH", "note": "Its own record lists a doubt. Its path starts with one bond already parted, for which no saddle was located. Its barrier is out of a deeper well, in which a bond has already changed.", "r²SCAN+rVV10": -0.09, "HSE06-D3(BJ)": -0.1, "rev-vdW-DF2": -0.06, "RPBE": 0.19}, {"member": "EtSH", "note": "Its own record lists a doubt.", "r²SCAN+rVV10": -0.43, "HSE06-D3(BJ)": -0.52, "rev-vdW-DF2": -0.36, "RPBE": 0.21, "ωB97M-V": -0.42}, {"member": "aniline", "note": "Its own record lists a doubt.", "r²SCAN+rVV10": -0.59, "HSE06-D3(BJ)": -0.72, "rev-vdW-DF2": -0.5, "RPBE": 0.27, "ωB97M-V": -0.59}], "agreement": {"margin": 0.03, "all methods but RPBE": {"on_each_member's_sign": {"agree": 3, "disagree": 0}, "on_each_pair's_order": {"agree": 3, "disagree": 0}}, "all methods": {"on_each_member's_sign": {"agree": 0, "disagree": 3}, "on_each_pair's_order": {"agree": 0, "disagree": 2, "too_close_to_tell": 1}}, "HSE06-D3(BJ) against r²SCAN+rVV10": {"on_each_member's_sign": {"agree": 3, "disagree": 0}, "on_each_pair's_order": {"agree": 3, "disagree": 0}, "mean_difference": -0.0767, "mean_absolute_difference_as_percent_of_the_mean_size": 20.7, "mean_absolute_difference_in_changes_between_members_as_percent_of_their_mean_size": 24.0}, "rev-vdW-DF2 against r²SCAN+rVV10": {"on_each_member's_sign": {"agree": 3, "disagree": 0}, "on_each_pair's_order": {"agree": 3, "disagree": 0}, "mean_difference": 0.0633, "mean_absolute_difference_as_percent_of_the_mean_size": 17.1, "mean_absolute_difference_in_changes_between_members_as_percent_of_their_mean_size": 12.0}, "ωB97M-V against r²SCAN+rVV10": {"on_each_member's_sign": {"agree": 2, "disagree": 0}, "on_each_pair's_order": {"agree": 1, "disagree": 0}, "mean_difference": 0.005, "mean_absolute_difference_as_percent_of_the_mean_size": 1.0, "mean_absolute_difference_in_changes_between_members_as_percent_of_their_mean_size": 6.3}, "RPBE against r²SCAN+rVV10": {"on_each_member's_sign": {"agree": 0, "disagree": 3}, "on_each_pair's_order": {"agree": 0, "disagree": 2, "too_close_to_tell": 1}, "mean_difference": 0.593, "mean_absolute_difference_as_percent_of_the_mean_size": 160.4, "mean_absolute_difference_in_changes_between_members_as_percent_of_their_mean_size": 116.0}}}, {"quantity": "the reaction energy, in eV", "methods_and_checks": ["Plane-wave PAW DFT on slabs in the DFT code, with no zero-point terms. A learned potential proposed the structures, r²SCAN+rVV10 converged them, and any other method is a single point on those. This sort of step hasn't been checked against measurements. Where 17 of our saddles' energies from the gas were set against experiments, mostly for small molecules on silicon and metals, r²SCAN+rVV10 was off by 0.38 eV on average (70% of their mean size), and too low in 16. On the same structures the error was 0.30 eV (55%) in rev-vdW-DF2, 0.28 eV (51%) in RPBE. RPBE has no dispersion term, so can put a state that dispersion binds, as it does a large adsorbed molecule, far too high. The methods' agreement is therefore also counted without it."], "members": [{"member": "CF₃COOH", "note": "Its own record lists a doubt. Its barrier is out of a deeper well, in which a bond has already changed.", "r²SCAN+rVV10": -0.82, "HSE06-D3(BJ)": -0.86, "rev-vdW-DF2": -0.75, "RPBE": -0.25, "ωB97M-V": -0.84}, {"member": "EtSH", "note": "Its own record lists a doubt.", "r²SCAN+rVV10": 0.82, "HSE06-D3(BJ)": 0.49, "rev-vdW-DF2": 0.76, "RPBE": 1.1, "ωB97M-V": 0.75}, {"member": "MeSO₃H", "note": "Its own record lists a doubt.", "r²SCAN+rVV10": -1.16, "HSE06-D3(BJ)": -1.4, "rev-vdW-DF2": -1.08, "RPBE": -0.45, "ωB97M-V": -1.25}, {"member": "aniline", "note": "Its own record lists a doubt.", "r²SCAN+rVV10": 1.03, "HSE06-D3(BJ)": 0.77, "rev-vdW-DF2": 1.03, "RPBE": 1.57, "ωB97M-V": 0.99}], "agreement": {"margin": 0.03, "all methods but RPBE": {"on_each_member's_sign": {"agree": 4, "disagree": 0}, "on_each_pair's_order": {"agree": 6, "disagree": 0}}, "all methods": {"on_each_member's_sign": {"agree": 4, "disagree": 0}, "on_each_pair's_order": {"agree": 6, "disagree": 0}}, "HSE06-D3(BJ) against r²SCAN+rVV10": {"on_each_member's_sign": {"agree": 4, "disagree": 0}, "on_each_pair's_order": {"agree": 6, "disagree": 0}, "mean_difference": -0.217, "mean_absolute_difference_as_percent_of_the_mean_size": 22.7, "mean_absolute_difference_in_changes_between_members_as_percent_of_their_mean_size": 10.8}, "rev-vdW-DF2 against r²SCAN+rVV10": {"on_each_member's_sign": {"agree": 4, "disagree": 0}, "on_each_pair's_order": {"agree": 6, "disagree": 0}, "mean_difference": 0.0225, "mean_absolute_difference_as_percent_of_the_mean_size": 5.5, "mean_absolute_difference_in_changes_between_members_as_percent_of_their_mean_size": 6.0}, "ωB97M-V against r²SCAN+rVV10": {"on_each_member's_sign": {"agree": 4, "disagree": 0}, "on_each_pair's_order": {"agree": 6, "disagree": 0}, "mean_difference": -0.055, "mean_absolute_difference_as_percent_of_the_mean_size": 5.7, "mean_absolute_difference_in_changes_between_members_as_percent_of_their_mean_size": 2.9}, "RPBE against r²SCAN+rVV10": {"on_each_member's_sign": {"agree": 4, "disagree": 0}, "on_each_pair's_order": {"agree": 6, "disagree": 0}, "mean_difference": 0.525, "mean_absolute_difference_as_percent_of_the_mean_size": 54.8, "mean_absolute_difference_in_changes_between_members_as_percent_of_their_mean_size": 16.1}}}]}